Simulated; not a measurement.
{"subject": "A step of wet etching: the Si–N bond of Si(OH)₂–NH in the ring Si(OH)₂NH(SiH₂NH)₃, attacked in water by HF with H₃O⁺, with 3 further water molecules", "context": "The cluster is a free molecule that stands for one site of silicon nitride, with no lattice to hold it. The etchant is met in acidified HF. Clusters and etchants are crossed systematically, so this needn't be a workable etch, and one step's rate isn't a film's etch rate.", "cluster_smiles": "O[Si:1]1(O)N[SiH2]N[SiH2]N[SiH2][NH:2]1", "etchant_smiles": "[FH:3].[OH3+]", "numbered_atoms": "1 is the centre, 2 leaves it, and 3 or an atom like it attacks. Protons on N, O, S and halogens are free to move, so the names are of the starting forms.", "total_charge": 1, "method": {"search": "A learned potential (OrbMol-v2), with a correction for the solvent that we fitted to DFT, searched at random for the complexes, intermediates and saddles, with protons passing directly or by way of the other molecules. It kept only paths on which the named etchant breaks the named bond, though a water may bind the centre too, and which leave the cluster's other bonds whole. So an attack by another of the molecules, on another bond or on a capping group may be faster. Most of that search ran on a quicker network that we taught to copy the potential, which then refined the lowest. All structures are closed shells, so no path by way of radicals, or of the solid's own electrons and holes, was searched.", "structures_and_vibrations": "B3LYP-D4 in PySCF, in a C-PCM continuum of water with SMD's radii (but at least 2 Å for metals), then converged the lowest candidates, followed each saddle downhill to both its ends by relaxations in short steps, and gave the vibrations, by differences of its forces. Its basis is def2-SVP on H to F, and def2-TZVP on heavier atoms without the main groups' f functions, with diffuse functions on N, chalcogens and halogens. Every structure, vibration and energy here is from DFT or beyond. ", "energies": "Final energies are single points by PySCF, in the def2-TZVPD basis with density fitting, in SMD's continuum of water at 25 °C, with SMD18's radii for Br and I and at least 2 Å for each metal. Elements past Kr have def2's scalar-relativistic core potentials, and there is no other relativity, no spin–orbit coupling and no counterpoise correction. The second continuum is C-PCM, with 1.2 times the van der Waals radii (1.32 Å for H, and at least 2.4 Å for metals) and no surface tensions. The values in a vacuum are on the same structures. There most ions with two or more negative charges don't bind their last electrons, which only the basis holds in. CCSD(T) is a composite estimate of its basis limit in a vacuum, with ωB97M-V's solvation energy added: Hartree–Fock in quadruple zeta, MP2's correlation extrapolated from triple and quadruple zeta (both by PySCF), and Psi4's DLPNO-CCSD(T) less its local MP2 in triple zeta, with its normal cut-offs, but for a tight one on pairs and looser ones on triples. The bases are jun-cc-pV(n+d)Z for H, B to F and Al to Cl, cc-pwCVnZ for the d block, and aug-cc-pwCVnZ less its highest diffuse shell for the heavier p block, with core potentials from Cu on. The d block's outer cores and the heavier p block's d shells are correlated, and other cores are frozen. On 14 small reactions of ours, the local approximation was 0.014 eV (0.6% of their mean size) from canonical CCSD(T) on average, and at most 0.04 eV (3%), and bound every complex a little too weakly.", "charges_and_bond_orders": "Charges, Wiberg's bond orders (both in intrinsic atomic orbitals) and frontier levels are ωB97M-V's in SMD. Atoms are numbered by their lines in that point's own structure, and angles are in degrees.", "free_energies": "A free energy adds to each method's energy the zero-point and thermal terms of a rigid rotor and harmonic oscillator, with Grimme's free-rotor entropy for soft modes, at 1 mol/L. Each state is the lowest arrangement that was found for it, with no symmetry number or entropy of conformers, so values are for one bond. Changes of conformer and of hydrogen bonds, the moves of protons away from an intermediate's centre or within the reactants' and products' complexes, and a metal's uptake of water are all taken to be fast.", "barriers_and_rates": "The barrier is the largest rise in free energy along the path, from the separate reactants, their complex, or any intermediate that is reached before that rise's top. B3LYP-D4, with estimated thermal terms, judges which minima off the path are so reached. But where such a minimum seemed deep enough to raise the barrier, and its way in lay within about 30 kJ/mol of that top, ωB97M-V at 25 °C settles it for all methods. Every method's barrier is along the path that is lowest by ωB97M-V, which needn't be its own lowest. Rates are Eyring's, with no tunnelling or recrossing. The continuum is that of pure water at 25 °C at every temperature, which is a rough stand-in for a hot or concentrated bath, and its own entropy is counted in the energy. Bringing molecules together costs a gas's entropy here, so a barrier from the separate reactants probably grows too fast with temperature, by roughly 15 kJ/mol in 100 K, and these rates give no reliable activation energy."}, "known_errors": "These calculations missed their check against measurements, in every method. On 31 measured rates of molecules in water, ωB97M-V's barriers are 13 kJ/mol (17%) off on average, which is over a hundredfold in rate. It orders 49 of 53 clearly different pairs of molecules' rates rightly, but its differences are about as far off as the measured ones are large. Against 19 etch rates of Si, Ge and their compounds, each taken as one site's barrier, it's 27 kJ/mol (30%) off, and orders only 16 of 21 clear pairs rightly, so it doesn't predict selectivities. Its 22 activation energies are 30 kJ/mol (51%) too low on average. No molecule tested an oxidation, fluoride's attack on Si, or any bond of Si or Ge but Si–O, and nothing tested HfO₂, ZrO₂, a low-k film or any III–V compound but AlN. For Si–N bonds, ωB97M-V's barriers are 38 kJ/mol (40%) too low on average against six etch rates of silicon nitride, and they wrongly make it faster than silica in dilute HF. In our own tests, three new searches in place of the one, with an earlier and less thorough way of following them up, moved 102 barriers by 4 kJ/mol (6%) on average, 13 of them by over 10, and by at most 26. Converging and vibrating the structures again in a triple-zeta basis on every atom moved 21 smaller cases' barriers by 1.2 kJ/mol (1.4%) on average, and by at most 4. The forces leave out the grid's response. Adding it, on a finer grid, moved 34 structures' free energies by 0.3 kJ/mol on average (0.4% of a typical barrier), and by at most 3.", "separate_reactants": {"about": "The zero of every level is the cluster alone at 1 mol/L, and the etchant together with its waters at 1 mol/L, each in the continuum. That leaves out the coming together of HF and H₃O⁺ from a dilute bath, whose free energy is +21 kJ/mol by ωB97M-V at 1 mol/L, from three waters round each.", "cluster": {"centre": "Si2", "centre's_charge": 1.86, "centre's_neighbours": [{"atoms": "Si2–N10", "group": "NH(Si), which leaves", "length_ang": 1.708, "bond_order": 0.78, "charge": -1.21, "hydrogen_bonds_accepted": 0}, {"atoms": "Si2–O1", "group": "OH", "length_ang": 1.645, "bond_order": 0.75, "charge": -0.91, "hydrogen_bonds_accepted": 0, "angle_from_the_leaving_atom": 106}, {"atoms": "Si2–O3", "group": "OH", "length_ang": 1.655, "bond_order": 0.71, "charge": -0.92, "hydrogen_bonds_accepted": 0, "angle_from_the_leaving_atom": 115}, {"atoms": "Si2–N4", "group": "NH(Si)", "length_ang": 1.714, "bond_order": 0.75, "charge": -1.21, "hydrogen_bonds_accepted": 0, "angle_from_the_leaving_atom": 109}], "highest_filled_eV": -9.544, "lowest_empty_eV": 0.787}, "etchant_with_its_waters": {"molecules": "HF + H₃O⁺ + 3 H₂O", "highest_filled_eV": -12.274, "imaginary_modes_counted_as_real_per_cm": ["30i"]}}, "mechanism": "associative: the centre takes a new group, and the bond breaks afterwards", "lowest_path_found": [{"point": "the reactants' complex", "molecules": "Si₄H₁₃N₄O₂⁺ + HF + 4 H₂O", "free_energy_at_25_C_kJ_per_mol": {"ωB97M-V": 8.7, "PBE0-D3(BJ)": 5.5, "r²SCAN-D4": 9.1, "LC-ωPBE-D3(BJ)": 8.9, "ωB97M-V in C-PCM": 1.4}, "energy_without_thermal_terms_by_ωB97M-V_kJ_per_mol": -65.2, "centre": "Si2", "centre's_charge": 1.87, "centre's_neighbours": [{"atoms": "Si2–N10", "group": "NH₂(Si), which leaves", "length_ang": 1.842, "bond_order": 0.54, "charge": -0.98, "hydrogen_bonds_accepted": 0}, {"atoms": "Si2–O1", "group": "OH", "length_ang": 1.621, "bond_order": 0.82, "charge": -0.9, "hydrogen_bonds_accepted": 0, "angle_from_the_leaving_atom": 105}, {"atoms": "Si2–O3", "group": "OH", "length_ang": 1.618, "bond_order": 0.79, "charge": -0.9, "hydrogen_bonds_accepted": 1, "angle_from_the_leaving_atom": 106}, {"atoms": "Si2–N4", "group": "NH(Si)", "length_ang": 1.69, "bond_order": 0.82, "charge": -1.2, "hydrogen_bonds_accepted": 0, "angle_from_the_leaving_atom": 109}]}, {"point": "saddle 1", "what": "Between the two ends of its descents, Si2–F11 forms and H29 moves from F11 to O12.", "unstable_mode_per_cm": "164i", "that_mode_mostly_changes": ["Si2–F11", "F11–H29"], "free_energy_at_25_C_kJ_per_mol": {"ωB97M-V": 27.5, "PBE0-D3(BJ)": 27.3, "r²SCAN-D4": 25.8, "LC-ωPBE-D3(BJ)": 27.7, "ωB97M-V in C-PCM": 24.8}, "energy_without_thermal_terms_by_ωB97M-V_kJ_per_mol": -53.6, "centre": "Si2", "centre's_charge": 1.85, "centre's_neighbours": [{"atoms": "Si2–N10", "group": "NH₂(Si), which leaves", "length_ang": 1.873, "bond_order": 0.52, "charge": -0.95, "hydrogen_bonds_accepted": 0}, {"atoms": "Si2–O1", "group": "OH", "length_ang": 1.638, "bond_order": 0.77, "charge": -0.9, "hydrogen_bonds_accepted": 0, "angle_from_the_leaving_atom": 95}, {"atoms": "Si2–O3", "group": "OH", "length_ang": 1.627, "bond_order": 0.77, "charge": -0.92, "hydrogen_bonds_accepted": 0, "angle_from_the_leaving_atom": 98}, {"atoms": "Si2–N4", "group": "NH(Si)", "length_ang": 1.703, "bond_order": 0.8, "charge": -1.19, "hydrogen_bonds_accepted": 0, "angle_from_the_leaving_atom": 102}, {"atoms": "Si2–F11", "group": "F", "length_ang": 2.392, "bond_order": 0.15, "charge": -0.64, "hydrogen_bonds_accepted": 1, "angle_from_the_leaving_atom": 172}], "other_changing_bonds": [{"atoms": "F11–H29", "length_ang": 1.226, "bond_order": 0.33}, {"atoms": "O12–H29", "length_ang": 1.131, "bond_order": 0.5}]}, {"point": "intermediate 1", "what": "an adduct", "molecules": "Si₄H₁₄N₄O₂F⁺ + 4 H₂O", "free_energy_at_25_C_kJ_per_mol": {"ωB97M-V": -14.9, "PBE0-D3(BJ)": -6.1, "r²SCAN-D4": -7.3, "LC-ωPBE-D3(BJ)": -11.2, "ωB97M-V in C-PCM": -25.5}, "energy_without_thermal_terms_by_ωB97M-V_kJ_per_mol": -109.1, "centre": "Si2", "centre's_charge": 1.86, "centre's_neighbours": [{"atoms": "Si2–N10", "group": "NH₂(Si), which leaves", "length_ang": 1.869, "bond_order": 0.51, "charge": -0.97, "hydrogen_bonds_accepted": 0}, {"atoms": "Si2–O1", "group": "OH", "length_ang": 1.766, "bond_order": 0.51, "charge": -0.88, "hydrogen_bonds_accepted": 0, "angle_from_the_leaving_atom": 87}, {"atoms": "Si2–O3", "group": "OH", "length_ang": 1.663, "bond_order": 0.75, "charge": -0.9, "hydrogen_bonds_accepted": 0, "angle_from_the_leaving_atom": 114}, {"atoms": "Si2–N4", "group": "NH(Si)", "length_ang": 1.726, "bond_order": 0.76, "charge": -1.17, "hydrogen_bonds_accepted": 0, "angle_from_the_leaving_atom": 118}, {"atoms": "Si2–F11", "group": "F", "length_ang": 1.731, "bond_order": 0.48, "charge": -0.62, "hydrogen_bonds_accepted": 1, "angle_from_the_leaving_atom": 87}]}, {"point": "saddle 2", "what": "Between the two ends of its descents, Si2–N10 breaks.", "unstable_mode_per_cm": "188i", "that_mode_mostly_changes": ["Si2–N10"], "free_energy_at_25_C_kJ_per_mol": {"ωB97M-V": -8.3, "PBE0-D3(BJ)": 3.3, "r²SCAN-D4": 1.0, "LC-ωPBE-D3(BJ)": -0.8, "ωB97M-V in C-PCM": -14.4}, "energy_without_thermal_terms_by_ωB97M-V_kJ_per_mol": -82.9, "centre": "Si2", "centre's_charge": 1.89, "centre's_neighbours": [{"atoms": "Si2–N10", "group": "NH₂(Si), which leaves", "length_ang": 2.404, "bond_order": 0.21, "charge": -0.98, "hydrogen_bonds_accepted": 0}, {"atoms": "Si2–O1", "group": "OH", "length_ang": 1.642, "bond_order": 0.74, "charge": -0.92, "hydrogen_bonds_accepted": 0, "angle_from_the_leaving_atom": 79}, {"atoms": "Si2–O3", "group": "OH", "length_ang": 1.631, "bond_order": 0.79, "charge": -0.92, "hydrogen_bonds_accepted": 0, "angle_from_the_leaving_atom": 85}, {"atoms": "Si2–N4", "group": "NH(Si)", "length_ang": 1.732, "bond_order": 0.73, "charge": -1.18, "hydrogen_bonds_accepted": 0, "angle_from_the_leaving_atom": 88}, {"atoms": "Si2–F11", "group": "F", "length_ang": 1.685, "bond_order": 0.52, "charge": -0.61, "hydrogen_bonds_accepted": 1, "angle_from_the_leaving_atom": 176}], "other_imaginary_modes_counted_as_real_per_cm": ["10i"]}, {"point": "the products' complex", "molecules": "Si₄H₁₄N₄O₂F⁺ + 4 H₂O", "free_energy_at_25_C_kJ_per_mol": {"ωB97M-V": -74.4, "PBE0-D3(BJ)": -70.2, "r²SCAN-D4": -69.4, "LC-ωPBE-D3(BJ)": -67.0, "ωB97M-V in C-PCM": -85.4}, "energy_without_thermal_terms_by_ωB97M-V_kJ_per_mol": -140.7, "centre": "Si2", "centre's_charge": 1.95, "centre's_neighbours": [{"atoms": "Si2–N10", "group": "NH₃(Si), which leaves", "length_ang": 3.774, "bond_order": 0, "charge": -0.81, "hydrogen_bonds_accepted": 0}, {"atoms": "Si2–O1", "group": "OH", "length_ang": 1.626, "bond_order": 0.76, "charge": -0.91, "hydrogen_bonds_accepted": 1}, {"atoms": "Si2–O3", "group": "OH", "length_ang": 1.628, "bond_order": 0.77, "charge": -0.92, "hydrogen_bonds_accepted": 1}, {"atoms": "Si2–N4", "group": "NH(Si)", "length_ang": 1.696, "bond_order": 0.8, "charge": -1.21, "hydrogen_bonds_accepted": 0}, {"atoms": "Si2–F11", "group": "F", "length_ang": 1.618, "bond_order": 0.62, "charge": -0.59, "hydrogen_bonds_accepted": 0}]}], "barrier": {"at_25_C_kJ_per_mol": {"ωB97M-V": 27.5, "PBE0-D3(BJ)": 27.3, "r²SCAN-D4": 25.8, "LC-ωPBE-D3(BJ)": 27.7, "ωB97M-V in C-PCM": 24.8}, "range_over_the_methods_kJ_per_mol": 2.9, "that_range_as_percent_of_ωB97M-V's_barrier": 11, "by_ωB97M-V_it_runs": "from the separate reactants to saddle 1", "its_parts_by_ωB97M-V_kJ_per_mol": {"energy_in_a_vacuum": -117.0, "the_continuum": 63.4, "zero_point_energy": 20.7, "thermal_enthalpy": -3.5, "minus_T_times_entropy": 63.9}, "the_same_rise_by_the_structures'_B3LYP-D4_kJ_per_mol": 28.5}, "rates": [{"celsius": 25, "barrier_by_ωB97M-V_kJ_per_mol": 27.5, "log10_of_the_rate_per_second_with_1_mol_per_L_of_etchant_with_its_parts_together": {"ωB97M-V": 8.0, "PBE0-D3(BJ)": 8.0, "r²SCAN-D4": 8.3, "LC-ωPBE-D3(BJ)": 7.9, "ωB97M-V in C-PCM": 8.4}}, {"celsius": 80, "barrier_by_ωB97M-V_kJ_per_mol": 39.4, "log10_of_the_rate_per_second_with_1_mol_per_L_of_etchant_with_its_parts_together": {"ωB97M-V": 7.0, "PBE0-D3(BJ)": 7.1, "r²SCAN-D4": 7.3, "LC-ωPBE-D3(BJ)": 7.0, "ωB97M-V in C-PCM": 7.4}}], "net_reaction": {"about": "That bond's reaction with the neutral reagent, between separate molecules in the continuum with no explicit water, each at 1 mol/L but for water, which is pure. Against eight measured equilibria, ωB97M-V's net reactions are 28 kJ/mol (109%) too favourable for the four in which HF replaces a borate's OH, and 6 (47%) off on average for the rest. Against the NBS tables (Wagman et al., J. Phys. Chem. Ref. Data 11, Suppl. 2, 1982), ωB97M-V in SMD hydrates a lone HF 14 kJ/mol (43%) too weakly, and a water 4 kJ/mol (16%) too strongly, which by itself makes the side with HF too high.", "smiles": "F + O[Si]1(O)N[SiH2]N[SiH2]N[SiH2]N1 >> N[SiH2]N[SiH2]N[SiH2]N[Si](O)(O)F", "free_energy_at_25_C_kJ_per_mol": {"ωB97M-V": -56.0, "PBE0-D3(BJ)": -58.2, "r²SCAN-D4": -67.1, "LC-ωPBE-D3(BJ)": -52.2, "CCSD(T)": -54.3, "ωB97M-V in C-PCM": -56.4}, "energy_without_thermal_terms_by_ωB97M-V_kJ_per_mol": -98.7}, "other_saddles_or_held_points": {"about": "These are the structures' own B3LYP-D4 energies, with no thermal terms, above the reactants' complex. None is on the paths above.", "list": [{"between": ["intermediate 1", "an adduct"], "is_a_saddle": true, "energy_kJ_per_mol": 0.7, "changing_bonds_ang": ["N–H 1.35", "O–H 1.18"]}, {"between": ["the products' complex", "an adduct"], "is_a_saddle": true, "energy_kJ_per_mol": 2.8, "changing_bonds_ang": ["Si–N 2.38"]}, {"between": ["an adduct", "an adduct"], "is_a_saddle": true, "energy_kJ_per_mol": 6.6, "changing_bonds_ang": ["N–H 1.41", "O–H 1.47", "O–H 1.14", "O–H 1.05"]}, {"between": ["intermediate 1", "an adduct"], "is_a_saddle": true, "energy_kJ_per_mol": 18.0, "changing_bonds_ang": ["N–H 1.39", "O–H 1.15"]}, {"between": ["the reactants' complex", "an adduct"], "is_a_saddle": true, "energy_kJ_per_mol": 37.4, "changing_bonds_ang": ["Si–F 2.39", "F–H 1.19", "O–H 1.16"]}, {"between": ["the reactants' complex", "an adduct"], "is_a_saddle": true, "energy_kJ_per_mol": 47.2, "changing_bonds_ang": ["Si–F 2.31", "F–H 1.23", "O–H 1.13"]}]}, "starts_in_the_search": 9973, "series": ["Si(OH)₂ in a ring of NH and SiH₂, in which what changes is the ring's size", "Si(OH)₂–NH in the ring Si(OH)₂NH(SiH₂NH)₃ with each etchant"], "structures_ang": {"the separate cluster": ["O -1.517 -2.565 1.711", "Si -0.863 -1.214 1.038", "O -0.371 -0.278 2.311", "N 0.522 -1.496 0.069", "Si 2.095 -0.783 0.196", "N 1.982 0.932 0.028", "Si 1.036 1.786 -1.146", "N -0.671 1.813 -0.865", "Si -1.829 0.583 -1.235", "N -2.094 -0.518 0.079", "H -0.992 -3.049 2.367", "H -0.110 0.636 2.122", "H 0.406 -2.160 -0.698", "H 2.757 -1.037 1.498", "H 2.887 -1.416 -0.888", "H 2.476 1.496 0.721", "H 1.216 1.107 -2.451", "H 1.536 3.179 -1.173", "H -0.978 2.491 -0.162", "H -3.153 1.175 -1.542", "H -1.289 -0.119 -2.422", "H -3.048 -0.562 0.442"], "the reactants' complex": ["O 2.599 0.401 1.183", "Si 1.260 0.688 0.316", "O 0.946 -0.368 -0.869", "N 1.243 2.250 -0.328", "Si 0.954 2.735 -1.981", "N -0.630 2.269 -2.481", "Si -2.068 2.503 -1.558", "N -2.277 1.426 -0.204", "Si -1.635 1.550 1.362", "N -0.120 0.506 1.521", "F 2.534 -1.762 2.782", "O 1.118 -3.298 1.567", "O -1.417 -1.720 -1.468", "O -1.210 -2.082 1.202", "O 2.159 -2.677 -0.937", "H 2.642 -0.373 1.792", "H 1.434 -1.251 -0.921", "H 1.529 3.004 0.299", "H 1.124 4.206 -1.960", "H 1.906 2.118 -2.932", "H -0.679 1.603 -3.253", "H -1.988 3.863 -0.978", "H -3.237 2.320 -2.444", "H -2.779 0.558 -0.409", "H -2.521 0.985 2.397", "H -1.187 2.921 1.649", "H 0.251 0.630 2.476", "H 1.827 -3.081 -0.104", "H 1.930 -2.431 2.302", "H -0.457 -0.491 1.496", "H 1.037 -4.177 1.968", "H -0.676 -1.080 -1.402", "H -1.444 -2.032 0.238", "H -2.016 -2.334 1.678", "H 0.193 -2.926 1.475", "H 1.818 -3.239 -1.650", "H -2.164 -1.215 -1.824"], "saddle 1": ["O -3.620 -0.318 0.365", "Si -1.986 -0.410 0.298", "O -1.278 -0.770 1.718", "N -1.095 0.505 -0.827", "Si -0.253 0.161 -2.295", "N 1.433 -0.242 -2.058", "Si 1.932 -1.818 -1.504", "N 0.934 -2.226 -0.149", "Si -0.478 -3.173 -0.088", "N -1.954 -2.123 -0.460", "F -2.345 1.761 1.236", "O -0.449 2.678 2.294", "O 2.331 1.347 0.151", "O 1.026 0.466 2.354", "O 0.974 3.719 0.362", "H -3.940 0.514 0.752", "H -0.422 -0.335 1.967", "H -1.016 1.481 -0.531", "H -0.290 1.347 -3.174", "H -0.946 -0.997 -2.914", "H 2.059 0.193 -2.744", "H 1.709 -2.878 -2.516", "H 3.360 -1.745 -1.125", "H 1.118 -1.674 0.695", "H -0.471 -4.174 -1.168", "H -0.760 -3.731 1.242", "H -2.109 -2.077 -1.477", "H 0.125 1.884 2.494", "H -1.376 2.254 1.804", "H -2.792 -2.614 -0.112", "H 0.056 3.166 1.562", "H 3.299 1.382 0.105", "H 2.041 0.827 -0.641", "H 1.612 0.695 1.587", "H 1.599 0.140 3.064", "H 0.459 3.875 -0.445", "H 1.512 2.909 0.178"], "intermediate 1": ["O -1.209 -0.287 1.869", "Si -1.967 -0.069 0.290", "O -3.491 -0.208 0.939", "N -1.041 1.373 0.083", "Si -0.107 2.058 1.330", "N 1.384 1.031 1.665", "Si 1.340 -0.526 2.643", "N 1.015 -1.900 1.679", "Si -0.438 -2.640 1.144", "N -1.199 -1.698 -0.210", "F -2.589 0.044 -1.322", "O 0.792 -1.211 -2.169", "O 2.279 0.688 -0.951", "O 0.805 2.568 -2.407", "O -0.804 0.558 -3.431", "H -1.794 -0.307 2.639", "H -4.218 -0.146 0.302", "H -1.043 1.851 -0.816", "H -0.741 2.278 2.639", "H 0.486 3.318 0.833", "H 2.090 1.640 2.107", "H 2.757 -0.642 3.053", "H 0.492 -0.287 3.817", "H 1.857 -2.419 1.415", "H -0.026 -3.908 0.498", "H -1.474 -2.915 2.151", "H -0.468 -1.538 -0.946", "H 1.851 -0.090 -1.392", "H 1.351 3.018 -3.070", "H -1.905 -2.266 -0.699", "H 0.248 -0.637 -2.773", "H 1.800 0.820 0.715", "H 3.230 0.599 -1.110", "H -0.294 1.344 -3.117", "H 1.428 1.994 -1.905", "H 1.131 -1.941 -2.709", "H -1.529 0.455 -2.785"], "saddle 2": ["O -0.294 0.444 2.180", "Si -0.968 1.253 0.921", "O -2.450 1.867 1.217", "N -0.459 1.029 -0.720", "Si -0.523 -0.078 -2.005", "N 1.074 -0.992 -2.117", "Si 1.282 -2.416 -0.970", "N 0.576 -1.991 0.515", "Si -1.037 -2.239 1.089", "N -2.103 -0.862 0.789", "F -0.121 2.699 1.105", "O 2.606 2.403 0.564", "O 2.377 0.065 2.003", "O 3.074 0.859 -1.669", "O -4.708 0.934 0.017", "H 0.694 0.416 2.235", "H -3.251 1.463 0.802", "H 0.022 1.882 -1.024", "H -0.602 0.618 -3.301", "H -1.537 -1.133 -1.865", "H 1.222 -1.307 -3.090", "H 0.554 -3.517 -1.622", "H 2.738 -2.618 -0.883", "H 1.166 -1.384 1.098", "H -1.550 -3.407 0.337", "H -1.034 -2.484 2.543", "H -2.726 -0.970 -0.014", "H 1.697 2.719 0.736", "H 2.889 1.464 -0.911", "H -2.714 -0.702 1.594", "H 3.193 3.147 0.767", "H 2.900 0.029 2.818", "H 2.643 0.897 1.548", "H 3.190 1.439 -2.436", "H -4.499 0.504 -0.828", "H -5.173 0.252 0.526", "H 1.850 -0.284 -1.948"], "the products' complex": ["O 0.477 0.935 1.166", "Si 2.017 0.435 1.011", "O 2.487 0.832 -0.496", "N 2.242 -1.211 1.353", "Si 1.332 -2.623 0.902", "N -0.225 -2.743 1.629", "Si -1.782 -2.649 0.889", "N -2.332 -1.031 0.573", "Si -2.525 -0.193 -0.891", "N -0.974 0.702 -1.276", "F 2.945 1.252 2.055", "O -0.735 3.222 -2.630", "O -1.124 0.263 3.180", "O 1.228 -0.544 -2.610", "O 1.826 3.177 -1.515", "H -0.082 0.678 1.952", "H 2.238 1.734 -0.863", "H 3.116 -1.428 1.837", "H 2.200 -3.759 1.290", "H 1.061 -2.635 -0.555", "H -0.239 -2.828 2.648", "H -1.762 -3.312 -0.434", "H -2.724 -3.310 1.821", "H -2.369 -0.443 1.413", "H -2.734 -1.113 -2.021", "H -3.535 0.878 -0.804", "H -0.277 0.130 -1.808", "H -0.491 0.954 -0.388", "H -1.088 1.585 -1.815", "H -1.290 3.973 -2.364", "H -0.738 3.239 -3.601", "H -0.823 -0.536 3.643", "H -1.201 0.938 3.874", "H 1.284 -1.505 -2.493", "H 1.818 -0.173 -1.918", "H 1.862 3.891 -0.860", "H 0.917 3.220 -1.894"]}, "run_times": ["search by a learned potential (OrbMol-v2) plus a model of solvation (37 atoms): 1,325 s on 32 vCPUs (Intel Xeon).", "convergence of saddles, with the descents to their ends, by B3LYP-D4 in C-PCM water, in PySCF, 8 runs (37 atoms): 686 to 1,207 s each on 16 vCPUs (AMD EPYC, Intel Xeon).", "relaxation of the lowest candidates by B3LYP-D4 in C-PCM water, in PySCF, 4 runs (37 atoms): 766 to 1,161 s each on 16 vCPUs (AMD EPYC, Intel Xeon).", "vibrations by B3LYP-D4 in C-PCM water, in PySCF, 10 runs (37 atoms): 642 to 1,103 s each on 32 vCPUs (AMD EPYC, Intel Xeon).", "def2-TZVPD single points in PySCF, in four functionals in SMD water, and in ωB97M-V also in C-PCM and a vacuum, 10 runs (37 atoms): 1,053 to 1,396 s each on 8 vCPUs (AMD EPYC, Intel Xeon).", "search by a learned potential (OrbMol-v2) plus a model of solvation, 3 runs (15 to 24 atoms): 130 to 392 s each on 16 vCPUs (AMD EPYC).", "relaxation of the lowest candidates by B3LYP-D4 in C-PCM water, in PySCF, 2 runs (22 to 24 atoms): 275 to 301 s each on 8 vCPUs (AMD EPYC, Intel Xeon).", "vibrations by B3LYP-D4 in C-PCM water, in PySCF, 2 runs (22 to 24 atoms): 524 to 544 s each on 16 vCPUs (AMD EPYC, Intel Xeon).", "relaxation of the lowest candidates by B3LYP-D4 in C-PCM water, in PySCF, 2 runs (2 to 15 atoms): 12 to 165 s each on 4 vCPUs (AMD EPYC, Intel Xeon).", "vibrations by B3LYP-D4 in C-PCM water, in PySCF, 2 runs (2 to 15 atoms): 7 to 311 s each on 4 vCPUs (AMD EPYC).", "search by a learned potential (OrbMol-v2) plus a model of solvation (2 atoms): 11 s on 4 vCPUs (AMD EPYC).", "def2-TZVPD single points in PySCF, in four functionals in SMD water, and in ωB97M-V also in C-PCM and a vacuum, 4 runs (2 to 24 atoms): 11 to 861 s each on 4 vCPUs (AMD EPYC)."]}